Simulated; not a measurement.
{"fragment": "Al(CH3CH(CH2)CH3)3", "formula": "AlC12H27", "covered_by": "acac*, 2 in the cell, or 1.1 a nm²", "abbreviations": {"CH3CH(CH2)CH3": "isobutyl, C4H9", "acac": "acetylacetonate, C5H7O2"}, "face": "θ-CuAl₂(001)", "about": "Part of a network of reactions for the thermal atomic layer deposition of CuAl2 on itself. The slab was cut from the crystal at rev-vdW-DF2's lattice (a = 6.044, c = 4.870 Å), and is 7.1 Å thick, with its lowest 55% of atoms held and Al outermost. In rev-vdW-DF2 it had the lowest surface energy of 29 endings of 9 low-index faces that aren't polar, each in its smallest cell, at chemical potentials midway between those of the film's equilibria with its two neighbouring solids. In rev-vdW-DF2's tests of this slab with Cl, CO and an adatom, a finer k-mesh than the energies' moved an energy of adsorption by up to 0.07 eV (5.8%), a wider cell (where the site was the same) by 0.02 eV (1.8%), and more held layers by 0.10 eV (8.0%), where the percentages are of those energies' mean size. The film is taken to be this form of the crystal, though it may grow in another, or be amorphous.", "method": "Plane-wave PAW DFT in our DFT code. rev-vdW-DF2 made the structures and vibrations, from starts that learned potentials proposed, and r²SCAN+rVV10, optB88-vdW and RPBE are single points on those structures. optB88-vdW is close kin to rev-vdW-DF2, so their agreement shows little. RPBE has no dispersion, so it binds large fragments too weakly, to the slab and to each other. A star marks what is adsorbed. Energies are electronic, with no zero-point energy unless they say so. PET-MAD ran with D3 dispersion. The slab is Al80Cu30, with its lowest 60 atoms held, in a cell of 1.83 nm² by 27.5 Å, with a dipole correction. Its k-mesh is 2×2 shifted for structures and 3×3 for energies, which are extrapolated from a Gaussian smearing of 0.2 eV. Each energy had a search for lower electronic states. rev-vdW-DF2's also tested for a magnet, and the other methods have spin only where it found one. In a bond or a structure the slab's atoms are marked (s) and the layer's (l), and z is from the slab's highest atom under the layer alone. Atoms count as bonded within 1.22 times the sum of their covalent radii plus 0.1 Å, and hollows of different stacking aren't told apart. Wavenumbers are with the slab held still, so by the reduced mass the stretch of a bond to one of its atoms is too low, by up to about half where that atom is much the lighter. The layer is held still too, so the stretch of a heavy atom's bond to one of its light atoms can be several times too low. The layer's copies are spectators, and whatever the equation names is added to them. Every structure has that same count, which stay whole on the slab but are arranged anew, and its energy is taken against the layer alone, as its own search arranged it, which needn't be the lowest way. What is added can squeeze the spectators into the rest of a small cell, which can cost more than on a wide face at this coverage. Only a metal atom that is added, bare or in a complex, may bond to spectators, and not if one of its ligands is their like. Any other bond to one counts as another species, and so as another step. Whether such a layer would form, or last at a process's temperature, isn't tested here.", "the_layer_alone_in_rev-vdW-DF2": {"copies_by_their_bonds": {"C to 1 Al; O to 1 Al; O to 2 Al": 1, "C to 1 Al; O to 2 Al (×2)": 1}}, "known_errors": ["Against 9 binding energies of H, O and small molecules on Ru, Rh and Ir, derived from measurements, the mean absolute error was 0.33 eV (29% of the mean size) in rev-vdW-DF2, 0.49 (43%) in r²SCAN+rVV10, 0.33 (29%) in optB88-vdW and 0.29 (25%) in RPBE. In rev-vdW-DF2, all of them were too strong. RPBE's error is mostly that of NH₃ and two alkanes, which it binds too weakly or not at all. In rev-vdW-DF2, 7 differences between them of over 0.2 eV (0.61 on average) were 25% off, and 100% had the right sign. So rev-vdW-DF2 missed our pass mark (0.2 eV and 25%, with differences under 50% off and 85% right in sign). Trends between faces are barely tested. No measured case had a halogen, a precursor or a large ligand, or was on Mo or a compound.", "In all 26 whole reactions that were checked against tabulated enthalpies (of metal halides, carbonyls and RuO₄), all four methods put the way from the gaseous precursor to the film too far uphill, by a mean 1.6 to 1.9 eV a molecule (47% to 57% of the mean size). Their spread doesn't show this error, and how it's shared among the steps is unknown.", "That check is of clean faces. Among spectators only two values were checked, water's binding among O on Ru and CO's barrier to burning among O on Rh (with 0.44 of a layer, against the measured 0.5), and the mean absolute error was 0.18 eV (20% of the mean size) in rev-vdW-DF2, 0.33 (37%) in r²SCAN+rVV10, 0.18 (21%) in optB88-vdW and 0.27 (30%) in RPBE. These are too few for a pass.", "A lower arrangement may exist. A fragment that is no step's reactant has seldom had such a start.", "Of 161 random states and tops on covered faces, a search twice as long from another seed found one lower by over 0.1 eV for 29 (18%), by 1.12 eV at most, and only a higher one for 25. It found one for 1 of the 2 that had none.", "In 14 random cases with no spin in the narrower cells, VASP's r²SCAN+rVV10 gave the saddles' heights over their two ends within 0.008 eV of this program's on average (1.0% of their mean size), and 0.04 eV at worst."], "search": "The learned potential PET-MAD relaxed 56 starts, and then 32 changes to the lowest. The starts brought the free molecule down onto the layer or into a hole in it, or took its poses from the clean face, so a lower form may lie behind a barrier. Some were set aside, as it broke up (1 start). Another learned potential relaxed the lowest again. DFT relaxed 5 of the proposed structures.", "reaction": "Al(CH3CH(CH2)CH3)3(g) → Al(CH3CH(CH2)CH3)3*", "its_energy_eV": {"covered": {"rev-vdW-DF2": -1.57, "r²SCAN+rVV10": -1.65, "optB88-vdW": -1.92, "RPBE": 0.72, "range": "2.64 eV, 180% of their mean size (0.35 eV without RPBE)", "signs": "differ, but only by RPBE's"}}, "entrance": "PET-MAD pressed the molecule through the layer onto the slab and lifted it off in several ways, and DFT relaxed only the highest point of the lowest one or two, with the height of its centre held and springs that keep its bonds from stretching far, which can raise it. A point whose layer then moved by over 0.8 Å is passed over, so the easiest way in may be lower. It lay 5.0 Å from the slab, and at -0.21 eV against the free molecule in rev-vdW-DF2. So no clear barrier over the gas was seen, but the potential may hide one further in. The layer moved by up to 0.3 Å in that relaxation, so a point further in may lie higher.", "in_rev-vdW-DF2": {"bonded": "Al to 2 Al; C to 1 Al", "bonds_to_the_slab_Å": {"Al1–Al(s)": [2.67, 2.82], "C15–Al(s)": [2.16]}, "own_bonds_Å": {"Al1–C2": 2.01, "C2–C5": 1.54, "C5–C7": 1.53, "C5–C11": 1.53, "Al1–C15": 2.38, "Al1–H17": 2.01, "C15–C18": 1.55, "C18–C20": 1.53, "C18–C24": 1.53, "Al1–C28": 2.01, "C28–C31": 1.54, "C31–C33": 1.53, "C31–C37": 1.53}, "bader_charge_e": -0.47, "bader_charges_e": {"Al1": 1.93, "C2": -0.66, "C5": 0.08, "C7": 0.03, "C11": 0.02, "C15": -0.76, "C18": 0.08, "C20": 0.02, "C24": 0.02, "C28": -0.65, "C31": 0.08, "C33": 0.01, "C37": 0.01}, "work_function_eV": {"the_layer_alone": 3.69, "with_it": 3.45}, "wavenumbers_cm-1": "31 43 48 50 60 66 74 77 81 86 108 119 133 161 170 187 192 205 217 240 244 255 261 268 300 319 343 359 381 387 397 413 421 504 571 586 596 631 659 790 799 811 890 892 894 925 929 929 937 939 939 990 998 1008 1042 1052 1060 1136 1145 1147 1154 1157 1172 1183 1186 1220 1283 1284 1289 1291 1293 1304 1334 1340 1343 1353 1359 1363 1377 1381 1388 1421 1426 1428 1429 1432 1435 1442 1445 1446 1447 1449 1449 2771 2810 2814 2835 2856 2867 2897 2902 2906 2907 2916 2920 2922 2927 2930 2961 2968 2977 2977 2979 2981 2986 2990 2991 2995 3000 3010", "to_the_nearest_spectators_Å": ["H8–H(l) 2.41", "H19–H(l) 2.48"], "structure_Å": "Al1 0.00 0.00 1.94; C2 1.76 0.22 2.88; H3 2.24 1.05 2.32; H4 1.54 0.63 3.88; C5 2.78 -0.93 3.02; H6 2.74 -1.57 2.11; C7 2.47 -1.83 4.22; H8 3.18 -2.66 4.27; H9 2.55 -1.25 5.15; H10 1.46 -2.25 4.17; C11 4.21 -0.40 3.12; H12 4.95 -1.23 3.18; H13 4.47 0.22 2.25; H14 4.33 0.22 4.02; C15 -0.52 -2.31 2.14; H16 0.35 -3.00 2.11; H17 -0.24 -1.68 3.02; C18 -1.77 -3.08 2.65; H19 -2.06 -3.80 1.85; C20 -2.97 -2.18 2.91; H21 -3.85 -2.78 3.19; H22 -2.77 -1.47 3.73; H23 -3.24 -1.59 2.01; C24 -1.43 -3.91 3.89; H25 -0.60 -4.61 3.69; H26 -1.12 -3.25 4.72; H27 -2.30 -4.49 4.23; C28 -1.55 0.95 2.78; H29 -1.56 0.63 3.84; H30 -2.51 0.58 2.36; C31 -1.57 2.49 2.73; H32 -1.55 2.79 1.66; C33 -0.34 3.12 3.39; H34 0.60 2.83 2.89; H35 -0.40 4.22 3.37; H36 -0.26 2.80 4.45; C37 -2.86 3.06 3.33; H38 -2.89 4.16 3.25; H39 -3.75 2.65 2.83; H40 -2.93 2.80 4.40; Al(s) -0.51 -1.98 0.00; Al(s) 0.41 0.65 -0.61; H(l) 4.78 -4.46 4.30; H(l) -4.13 -5.14 1.65"}, "notes": ["So that value says nothing of the layer's effect, and isn't given."], "doubts": ["Some of these results are doubtful; see the notes after them."], "notes_on_the_results": {"doubts": ["Al(CH3CH(CH2)CH3)3*, with the layer, moves an atom of the slab by about 0.87 Å, so it doesn't simply lie on the face as that was cut."]}, "run_times": ["a search for a fragment's layers with the learned potential PET-MAD (250 atoms): 6,349 s on 16 vCPUs (AMD EPYC).", "anneals by molecular dynamics, and relaxations with a learned potential, and not DFT (138 atoms): 85 s on one shared H100.", "relaxations with a learned potential, and not DFT, 2 runs (138 to 178 atoms): 3 to 4 s each on one shared H100.", "rev-vdW-DF2 relaxation of a slab in our DFT code, 10 runs (138 to 178 atoms): 132 to 708 s each on 16 vCPUs (AMD EPYC, Intel Xeon).", "rev-vdW-DF2 single point on a slab in our DFT code, with a search for lower electronic states, 4 runs (138 to 178 atoms): 56 to 354 s each on 16 vCPUs (AMD EPYC, Intel Xeon).", "a search for a fragment's poses with the learned potential PET-MAD (150 atoms): 2,524 s on 16 vCPUs (AMD EPYC).", "a search for a fragment's poses among spectators with the learned potential PET-MAD (178 atoms): 1,755 s on 16 vCPUs (Intel Xeon).", "r²SCAN+rVV10 single point on a slab in our DFT code, with a search for lower electronic states, 4 runs (138 to 178 atoms): 199 to 897 s each on 16 vCPUs (AMD EPYC, Intel Xeon).", "optB88-vdW single point on a slab in our DFT code, with a search for lower electronic states, 4 runs (138 to 178 atoms): 88 to 459 s each on 16 vCPUs (AMD EPYC, Intel Xeon).", "RPBE single point on a slab in our DFT code, with a search for lower electronic states, 4 runs (138 to 178 atoms): 58 to 458 s each on 16 vCPUs (AMD EPYC, Intel Xeon).", "rev-vdW-DF2 force constants of an adsorbate by finite differences in our DFT code, 7 runs (178 atoms): 879 to 2,059 s each on 16 vCPUs (AMD EPYC, Intel Xeon).", "rev-vdW-DF2 relaxation with a molecule's height held in our DFT code, with the learned potential PET-MAD choosing the steps, 2 runs (178 atoms): 149 to 456 s each on 16 vCPUs (AMD EPYC, Intel Xeon).", "a run of our DFT code that needed more memory, 2 runs (138 to 178 atoms): 307 to 518 s each on 16 vCPUs (Intel Xeon).", "rev-vdW-DF2 single point on a slab in our DFT code, with a search for lower electronic states, 2 runs (138 to 178 atoms): 361 to 615 s each on 32 vCPUs (Intel Xeon)."]}